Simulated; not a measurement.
{"title": "Sn dissolved in orthorhombic MoN", "series": ["Guests in orthorhombic MoN, between the sites", "Guests in orthorhombic MoN, on the Mo site", "Guests in orthorhombic MoN, on the N site", "Sn in conducting nitrides, between the sites", "Sn in conducting nitrides, on a metal's site", "Sn in conducting nitrides, on a non-metal's site"], "method": "Plane-wave PAW DFT in our DFT code, in a neutral periodic cell of the ideal crystal, of fixed size, at 0 K, with no zero-point energy or spin–orbit coupling. The learned potential PET-OMat-S 1.0 proposed starting structures, and gives none of the values. r²SCAN relaxed them with quicker settings: a 2×2×2 k-mesh, a smearing of 0.2 eV, coarser grids, larger cores for a host's late metals, and plane waves that fade out around 390 eV. r²SCAN's energies are single points at those structures, on a 7×7×6 mesh (interpolated from a coarser one) with that cutoff at 510 eV and a search for lower electronic and magnetic states, and are extrapolated from a smearing of 0.1 eV to none. PBEsol, RPBE and optB86b-vdW gave single points on the coarse mesh, with spin only where r²SCAN has moments and with those structures stretched to each one's own lattice, and take r²SCAN's correction for the mesh.", "definitions": "A solution energy is that of putting one guest atom in the crystal, and is positive where that costs energy. The guest comes from white (β) Sn. A removed host atom goes to a reservoir at either of two limits. Each is where the host meets that pure element (body-centred cubic Mo; N₂ gas) or, if that comes first, where the other element's vacancies cost nothing. Each method has its own limits, which are named as in r²SCAN. These are outer bounds, which ignore antisites, the host's other compounds and any that the guest would form. A relaxation volume is by how much the defect would swell the crystal at a fixed shape (which the bulk modulus also assumes), from the cell's pressure. The strain energy is roughly what that swelling would take off the solution energy, and hasn't been taken off. A route's highest saddle includes the making of any vacancy, and so is its activation energy in equilibrium, along its easiest direction. Routes and sites that aren't listed aren't compared, and may be lower.", "known_errors": "These solution energies haven't been checked against measurements. Interstitials' barriers in compounds haven't been checked against measurements. In compounds, activation energies were on average 51% off the measured ones, and 9 of 10 were too high. That misses our mark for the values. In tests, a final mesh 1.6 times as dense moved 9 solution energies by 0.03 eV on average (0.9% of their size, and 0.06 eV at most). Cells of twice the size moved 15 solution energies by 0.05 eV on average (1.4% of their size, and 0.19 eV at most). VASP in our DFT code's place moved 9 solution energies by 0.01 eV on average (0.3% of their size, and 0.03 eV at most).", "doubts": ["Some of these results are doubtful; see the notes after them."], "host": {"name": "orthorhombic MoN", "structure": "MnP type, a distortion of the NiAs stacking, as a model of the hexagonal δ phase, which is unstable at 0 K in r²SCAN", "space_group": "Pnma (62)", "r²SCAN lattice constants, Å": [5.619, 2.854, 5.016], "r²SCAN bulk modulus, GPa": 355, "supercell": "96 sites, at least 10.24 Å from their images", "formation energy, eV per atom": {"r²SCAN": -0.51, "PBEsol": -0.61, "RPBE": -0.22, "optB86b-vdW": -0.59}, "r²SCAN mean Bader charges, e": {"Mo": 1.48, "N": -1.48}, "r²SCAN chemical potentials, in eV from the pure elements'": {"Mo-rich": {"Mo": 0.0, "N": -1.03}, "N-rich": {"Mo": -1.03, "N": 0.0}}}, "sites": {"on the Mo site": {"solution energy, eV": {"against pure Mo": {"r²SCAN": 4.15, "PBEsol": 4.25, "RPBE": 4.09, "optB86b-vdW": 4.23}, "Mo-rich": {"r²SCAN": 4.15, "PBEsol": 4.25, "RPBE": 4.09, "optB86b-vdW": 4.23}, "N-rich": {"r²SCAN": 3.13, "PBEsol": 3.18, "RPBE": 3.65, "optB86b-vdW": 3.16}}, "agreement": "r²SCAN, PBEsol, RPBE and optB86b-vdW put its value against pure Mo from 4.09 to 4.25 eV, a spread of 4% of r²SCAN's value.", "in r²SCAN": {"guest's nearest atoms' distances, Å": {"N": [2.19, 2.2, 2.22, 2.27, 2.29, 2.38], "Mo": [2.74, 2.75, 2.84]}, "guest's Bader charge, e": 1.79, "guest's Bader volume, Å³": 10.9, "guest's moment, μB": 0.0, "relaxation volume, Å³": 5.3, "those distances in the perfect crystal, Å": {"N": [2.15, 2.18, 2.18, 2.18, 2.18, 2.22], "Mo": [2.65, 2.65]}, "guest's distance from the site, Å": 0.06, "largest move of a host atom, Å": 0.19, "strain energy of the fixed cell, eV": 0.03, "atoms around the guest (x y z from it, Å)": "N 1.34 -1.44 -0.96; N 1.39 1.45 -0.91; N -1.30 0.02 -1.80; N -1.54 1.47 0.81; N -1.59 -1.46 0.76; N 1.72 0.00 1.64; Mo 0.05 -1.40 2.36; Mo 0.06 1.43 2.35; Mo -2.83 0.07 -0.24; Mo 2.86 -0.06 -0.21; Mo 0.02 -2.95 0.07; Mo 0.02 2.96 0.08; Mo 0.05 -1.50 -2.76; Mo 0.05 1.52 -2.77"}}, "on the N site": {"solution energy, eV": {"against pure N": {"r²SCAN": 9.5, "PBEsol": 9.22, "RPBE": 8.34, "optB86b-vdW": 9.13}, "Mo-rich": {"r²SCAN": 8.48, "PBEsol": 8.01, "RPBE": 7.9, "optB86b-vdW": 7.94}, "N-rich": {"r²SCAN": 9.5, "PBEsol": 9.08, "RPBE": 8.34, "optB86b-vdW": 9.02}}, "agreement": "r²SCAN, PBEsol, RPBE and optB86b-vdW put its value against pure N from 8.34 to 9.50 eV, a spread of 12% of r²SCAN's value.", "in r²SCAN": {"guest's nearest atoms' distances, Å": {"Mo": [2.44, 2.45, 2.45, 2.45, 2.49, 2.49], "N": [2.86, 2.86, 2.87, 2.93, 2.94, 3.01, 3.06, 3.13]}, "guest's Bader charge, e": -0.14, "guest's Bader volume, Å³": 15.5, "guest's moment, μB": 0.0, "relaxation volume, Å³": 19.6, "those distances in the perfect crystal, Å": {"Mo": [2.15, 2.18, 2.18, 2.18, 2.18, 2.22]}, "guest's distance from the site, Å": 0.08, "largest move of a host atom, Å": 0.34, "strain energy of the fixed cell, eV": 0.44, "atoms around the guest (x y z from it, Å)": "Mo -1.39 1.62 -1.17; Mo -1.38 -1.64 -1.19; Mo 1.70 -0.10 1.76; Mo -1.35 -0.04 2.05; Mo 1.68 1.63 -0.84; Mo 1.67 -1.65 -0.83; N 0.04 -2.86 -0.03; N 0.03 2.86 -0.04; N 0.18 1.41 2.49; N 0.18 -1.44 2.54; N 0.20 1.45 -2.55; N 0.18 -1.50 -2.61; N -2.58 1.44 0.78; N -2.64 -1.46 0.83; N -2.76 -0.02 -1.79; N 2.86 -0.02 -1.75; N 3.04 1.40 0.79; N 3.08 -1.44 0.79"}}, "added, as an interstitial": {"solution energy, eV": {"r²SCAN": 11.47, "PBEsol": 10.98, "RPBE": 10.55, "optB86b-vdW": 10.9}, "agreement": "r²SCAN, PBEsol, RPBE and optB86b-vdW put it from 10.55 to 11.47 eV, a spread of 8% of r²SCAN's value.", "in r²SCAN": {"form": "The guest is on a site of Mo, 0.1 Å from its centre. Empty or shared sites: N (2.1 Å from the guest), Mo (2.6 Å from the guest). An atom of N (2.5 Å from the guest) lies off the sites, 1.94 Å from an atom of Mo. An atom of Mo (2.8 Å from the guest) lies off the sites, 1.97 Å from an atom of N. An atom of Mo (2.8 Å from the guest) lies off the sites, 1.94 Å from an atom of N.", "guest's nearest atoms' distances, Å": {"N": [2.2, 2.25, 2.25, 2.35, 2.44, 2.52], "Mo": [2.76, 2.82]}, "guest's Bader charge, e": 1.5, "guest's Bader volume, Å³": 12.2, "guest's moment, μB": 0.0, "relaxation volume, Å³": 29.7, "atoms around the guest (x y z from it, Å)": "N -1.28 -1.45 -1.06; N -1.29 1.45 -1.13; N 1.35 -0.02 -1.80; N 1.67 -1.51 0.68; N 1.90 1.42 0.59; N -2.14 0.02 1.33; Mo 0.47 1.95 1.89; Mo -0.78 0.19 2.71; Mo 0.25 -1.88 2.16; Mo -2.83 0.04 -0.50; Mo 2.92 -0.12 -0.34; Mo 0.10 -2.98 -0.12; Mo 0.05 3.02 -0.29; Mo 0.06 1.37 -2.85; Mo 0.04 -1.37 -2.87; N 1.34 0.00 3.16; N -1.41 2.87 1.39", "strain energy of the fixed cell, eV": 1.01}}}, "compared": {"Mo-rich": {"lowest of these sites": {"r²SCAN": "Mo site", "PBEsol": "Mo site", "RPBE": "Mo site", "optB86b-vdW": "Mo site"}, "each route's highest saddle over the guest on its lowest site, or in a pair with a vacancy where that lies lower, eV": {"as an interstitial": {"r²SCAN": 10.27, "PBEsol": 9.85, "RPBE": 9.69, "optB86b-vdW": 9.59}, "by Mo vacancies": {"r²SCAN": 2.99, "PBEsol": 3.28, "RPBE": 2.82, "optB86b-vdW": 3.09}}, "such a pair's depth under the lowest site, with its vacancy paid for and with no clusters, eV": {"on Mo sites": {"r²SCAN": 0.1, "PBEsol": -0.02, "RPBE": 0.52, "optB86b-vdW": -0.04}}, "lowest of these routes": {"r²SCAN": "by Mo vacancies", "PBEsol": "by Mo vacancies", "RPBE": "by Mo vacancies", "optB86b-vdW": "by Mo vacancies"}}, "N-rich": {"lowest of these sites": {"r²SCAN": "Mo site", "PBEsol": "Mo site", "RPBE": "Mo site", "optB86b-vdW": "Mo site"}, "each route's highest saddle over the guest on its lowest site, or in a pair with a vacancy where that lies lower, eV": {"as an interstitial": {"r²SCAN": 12.32, "PBEsol": 11.97, "RPBE": 10.57, "optB86b-vdW": 11.7}, "by Mo vacancies": {"r²SCAN": 2.99, "PBEsol": 3.25, "RPBE": 2.82, "optB86b-vdW": 3.05}}, "such a pair's depth under the lowest site, with its vacancy paid for and with no clusters, eV": {"on Mo sites": {"r²SCAN": 1.13, "PBEsol": 1.05, "RPBE": 0.96, "optB86b-vdW": 1.03}}, "lowest of these routes": {"r²SCAN": "by Mo vacancies", "PBEsol": "by Mo vacancies", "RPBE": "by Mo vacancies", "optB86b-vdW": "by Mo vacancies"}}}, "notes_on_the_results": {"doubts": ["With the quicker settings the perfect supercell distorts by itself, and gains 0.07 eV. Its defects may distort it differently, so their energies are uncertain by about that much.", "The route as an interstitial has doubts, which its own record lists.", "The route by Mo vacancies has doubts, which its own record lists."]}, "run_times": ["r²SCAN relaxation of the perfect supercell, in our DFT code (96 atoms): 48 s on 16 vCPUs (AMD EPYC).", "r²SCAN single points at the full cutoff, on the fine mesh with a search for lower electronic states, and on the coarse mesh, in our DFT code (96 atoms): 607 s on 16 vCPUs (AMD EPYC).", "single points in PBEsol, RPBE, optB86b-vdW, in our DFT code (96 atoms): 63 s on 8 vCPUs (AMD EPYC).", "relaxations of a reference crystal or molecule in each functional, in our DFT code, 8 runs (1 to 8 atoms): 6 to 66 s each on 8 vCPUs (AMD EPYC).", "a search for single sites' forms with the learned potential PET-OMat-S 1.0, which only proposes structures, 2 runs (96 atoms): 60 to 69 s each on 4 vCPUs (Intel Xeon).", "r²SCAN relaxations of one site, in our DFT code, 2 runs (96 atoms): 90 to 120 s each on 8 vCPUs (AMD EPYC, Intel Xeon).", "r²SCAN single points at the full cutoff, on the fine mesh with a search for lower electronic states, and on the coarse mesh, in our DFT code, 10 runs (96 to 97 atoms): 31 to 46 s each on one H100.", "single points in PBEsol, RPBE, optB86b-vdW, in our DFT code, 3 runs (96 to 97 atoms): 11 to 56 s each on one H100.", "a search for forms and paths with the learned potential PET-OMat-S 1.0, which only proposes structures (97 atoms): 1,845 s on 8 vCPUs (AMD EPYC).", "a stretch of the search for the lowest path, which is many r²SCAN relaxations and elastic bands, in our DFT code (97 atoms): 584 s on one H100."]}